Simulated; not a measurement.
{"formula": "Sc11Ag4In9", "space_group": "Cmmm", "property": "relaxed structure and formation energy", "method": {"name": "r²SCAN", "program": "dft", "known_error": "On alloys and other crystals with few anions or none in our tests, it missed measured formation enthalpies by 0.05 eV per atom and volumes by 1.5% on average. Its competing phases and elements may have used any of our builds. Put on one zero, their energies agreed within 0.13 meV per atom in nine of ten, but about one magnetic run in fifty ended in another state."}, "notes": ["A learned potential took the relaxation's first steps, and DFT finished it. No distortion of lower symmetry was looked for, except any that an order of spins or orbitals brings, so the crystal may be unstable against one.", "The hull is built from a list of measured and predicted phases of these elements, in the same method. Most of those were relaxed by a learned potential and then loosely by DFT, which in a few left the potential's cell as it was.", "In our tests the cohesive energies of 22 transition metals missed by 0.4 eV per atom on average, and a compound carries its elements' errors in proportion.", "The states at the Fermi level are averaged over about 0.1 eV.", "A label such as Sc1 counts that element's sites, in the structure's order.", "The formation energy is relative to hcp Sc (ferromagnetic in r²SCAN, unlike the real metal; the moments lower that metal by about 40 meV per Sc atom), fcc Ag and tetragonal In.", "Our list of phases has no other structure of this formula, so none was compared.", "r²SCAN can give a metal moments that are too large, or that the real one lacks, and can choose the wrong order."], "caution": "Some of these results are doubtful; see the notes after them.", "values": {"formation_energy_eV_per_atom": -0.467, "energy_above_hull_meV_per_atom": 23, "cohesive_energy_eV_per_atom": 3.69, "band_gap_eV": 0.0, "states_at_fermi_level_per_eV_per_atom": 0.58, "unenhanced_sommerfeld_coefficient_mJ_per_K2_per_mol_of_atoms": 1.37, "density_g_per_cm3": 6.28, "volume_Å3_per_atom": 21.59, "magnetic_order": "ferrimagnetic", "kind_of_order_is_decided_in_this_method": false, "net_moment_μB_per_formula_unit": 0.37, "dimensions_of_bonding": 3, "is_polar": false, "nearest_neighbours_Å": {"Sc–Ag": 2.83, "Ag–In": 2.97, "Sc–In": 3.07}, "neighbours": {"Sc1": "8 In at 3.07 Å and 4 Sc (2 at 3.39 and 2 at 3.45 Å) [cuboctahedron]", "Sc2 and Sc4": "4 Ag at 2.83 to 2.84 Å, 6 In at 3.22 to 3.29 Å and 2 Sc at 3.45 Å", "Sc3": "8 In (4 at 3.16 and 4 at 3.21 Å) and 5 Sc (2 at 3.34, 1 at 3.39 and 2 at 3.45 Å)", "Sc5": "2 Ag at 2.83 Å, 6 In (2 at 3.07, 2 at 3.11 and 2 at 3.12 Å) and 4 Sc (1 at 3.21, 1 at 3.34 and 2 at 3.45 Å)", "Ag": "6 Sc (4 at 2.83 and 2 at 2.84 Å) and 3 In (1 at 2.97, 1 at 2.99 and 1 at 3.04 Å)", "In1": "4 Ag at 3.04 Å, 8 Sc at 3.29 Å and 2 In at 3.45 Å", "In2": "1 Ag at 2.99 Å, 3 In (1 at 3.03 and 2 at 3.45 Å) and 8 Sc at 3.11 to 3.22 Å [anticuboctahedron]", "In3": "1 Ag at 2.97 Å, 8 Sc (4 at 3.07, 2 at 3.21 and 2 at 3.25 Å) and 3 In (1 at 3.13 and 2 at 3.45 Å) [anticuboctahedron]"}, "shortest_distances_of_other_pairs_Å": {"Ag–Ag": 3.45}, "lowest_mixture_of_other_formulas": [{"formula": "ScIn", "space_group": "P4/mmm", "share_of_atoms": 0.75, "formation_energy_eV_per_atom": -0.556, "structure_is_from": "the Materials Project"}, {"formula": "ScAg2", "space_group": "I4/mmm", "share_of_atoms": 0.25, "formation_energy_eV_per_atom": -0.292, "structure_is_from": "the Materials Project"}], "energy_above_that_mixture_meV_per_atom": 23}, "structure": {"cell": {"a": 14.132, "b": 21.276, "c": 3.446}, "sites": [["Sc", "2a", 0, 0, 0], ["Sc", "4g", 0.3017, 0, 0], ["Sc", "4i", 0, 0.1595, 0], ["Sc", "4i", 0, 0.3683, 0], ["Sc", "8p", 0.2355, 0.1753, 0], ["Ag", "8q", 0.1525, 0.3992, 0.5], ["In", "2c", 0.5, 0, 0.5], ["In", "8q", 0.107, 0.2619, 0.5], ["In", "8q", 0.1411, 0.0737, 0.5]], "relaxed_in": "r²SCAN", "before_relaxation": {"source": "a calculated one from the Alexandria database", "space_group": "Cmmm", "cell": {"a": 14.161, "b": 21.323, "c": 3.475}, "sites": [["Sc", "2a", 0, 0, 0], ["Sc", "4g", 0.2971, 0, 0], ["Sc", "4i", 0, 0.1598, 0], ["Sc", "4i", 0, 0.3666, 0], ["Sc", "8p", 0.2361, 0.1749, 0], ["Ag", "8q", 0.152, 0.3996, 0.5], ["In", "2c", 0.5, 0, 0.5], ["In", "8q", 0.1076, 0.2611, 0.5], ["In", "8q", 0.1391, 0.0745, 0.5]]}}, "notes_on_the_results": {"notes": ["The relaxed crystal is itself among the listed phases, one from Alexandria.", "The magnetic order is undecided, since the lowest states are too close to rank with confidence."]}, "run_times": {"relaxation_and_ground_state": ["The learned potential PET-MAD, first guess at the structure, which DFT may not use (24 atoms): 20 s on 4 vCPUs (AMD EPYC).", "r²SCAN single point, 12 runs: from 22 s (24 atoms, 64 k-points, light settings) to 10 min (48 atoms, 40 k-points, spin-polarised, light settings) on 4 vCPUs, summing to 31 min.", "r²SCAN single point, 4 runs (spin-polarised, light settings): from 15 s (24 atoms, 80 k-points) to 5.7 min (96 atoms, 40 k-points) on 16 vCPUs (AMD EPYC), summing to 8.0 min.", "r²SCAN single point, 7 runs (48 atoms, spin-polarised): from 5 s (32 k-points, light settings) to 13 s (96 k-points) on one H100 GPU, summing to 55 s.", "r²SCAN relaxation (24 atoms, 99 k-points, spin-polarised, 5 steps): 97 s on 16 vCPUs (AMD EPYC).", "r²SCAN single point, 2 runs (spin-polarised, light settings): 2.2 min (48 atoms, 40 k-points) and 6.1 min (96 atoms, 16 k-points) on 16 vCPUs (AMD EPYC).", "r²SCAN single point with band energies (48 atoms, 96 k-points, bands at 63 k-points, spin-polarised): 12 s on one H100 GPU.", "Together these used 6.9 vCPU-hours and 67 s of an H100."]}}